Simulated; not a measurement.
{"formula": "Tc", "space_group": "P6_3/mmc", "property": "the thermal expansion, the Grüneisen parameter, and the volume and bulk modulus when warm", "method": {"name": "quasi-harmonic phonons, starting from the crystal as relaxed in r²SCAN", "program": "The DFT code; the learned potential PET-OMAD; the learned potential PET-MAD; the learned potential PET-OMat", "settings": {"functional": "r2SCAN", "axes": false}, "run_in": "r²SCAN", "in_general": "Phonons at a few wavevectors are calculated with the crystal pulled and pushed, after relaxing it in the chosen functional. Grüneisen's relation gives the expansion, at the volume of 0 K. Further anharmonicity and magnetic disorder are left out. For 50 simple crystals at 300 K, PBEsol and r²SCAN were typically 5–10% off measurement, and one time in ten a quarter off (Adachi, 2009; Corruccini and Gniewek, 1961; others). The DFT code gives the forces and stresses. Our own scripts take the compliance and the phonons by finite differences, and sum over the modes. Learned potentials, on structures that they relaxed, usually guide the choice of wavevectors and swelling."}, "values": {"mean_linear_thermal_expansion_at_300_K_by_r²SCAN_in_10⁻⁶/K": null, "mean_linear_thermal_expansion_from_300_to_1000_K_by_r²SCAN_in_10⁻⁶/K": null, "mean_Grüneisen_parameter_at_300_K_by_r²SCAN": null, "thermal_pressure_coefficient_at_300_K_by_r²SCAN_in_MPa/K": null, "Reuss_bulk_modulus_at_300_K_by_r²SCAN_in_GPa": null, "heat_capacity_at_constant_pressure_at_300_K_by_r²SCAN_in_J/(K·mol_of_atoms)": null, "volume_at_300_K_with_vibrations_by_r²SCAN_in_Å³_per_atom": null, "mean_linear_thermal_expansion_at_300_K_in_the_full_quasi-harmonic_approximation_by_r²SCAN_in_10⁻⁶/K": null, "share_of_the_positive_part_of_the_expansion_at_300_K_that_modes_with_a_negative_Grüneisen_parameter_cancel_by_r²SCAN_in_%": null}, "structure": {"cell": {"a": 2.736, "c": 4.38}, "sites": [["Tc", "2c", "1/3", "2/3", 0.25]], "relaxed_in": "r²SCAN", "starting_structure": "a measured one from the Crystallography Open Database"}, "notes_on_the_results": {"notes": ["Thermal expansion, quasi-harmonic to first order, in the DFT code with r²SCAN. The expansion isn't settled, since near the volume that zero-point motion gives the crystal there is an imaginary mode of 25i cm⁻¹ at H. The energy's curvature along it is −0.221 eV/Å², which here the atoms' finite shifts or the k-points could feign, so whether the crystal is unstable isn't known."]}, "run_times": {"this_calculation": ["The learned potential PET-OMAD, relaxation, and quasi-harmonic phonons in supercells (2-atom unit cell): 20 s on 4 vCPUs (AMD EPYC).", "The learned potential PET-MAD, relaxation, and quasi-harmonic phonons in supercells (2-atom unit cell): 29 s on 4 vCPUs (AMD EPYC).", "The learned potential PET-OMat, relaxation, and quasi-harmonic phonons in supercells (2-atom unit cell): 19 s on 4 vCPUs (AMD EPYC).", "r²SCAN single point, 10 runs: from 5 s (2 atoms, 10,000 k-points) to 20 s (4 atoms, 480 k-points) on 4 vCPUs, summing to 1.8 min.", "r²SCAN single point, 12 runs (12 atoms): from 14 s (160 k-points) to 27 s (180 k-points) on 16 vCPUs, summing to 3.7 min.", "Together these used 71 vCPU-minutes."]}}